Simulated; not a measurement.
{"formula": "Ta2Ni3Pt4", "space_group": "C2/m", "property": "plasma frequency and Fermi velocity", "method": {"name": "r²SCAN", "program": "The DFT code and BoltzTraP2 26.3.1", "known_error": "In our tests on 28 metals, its plasma frequencies missed the measured ones by 13% in the median and were mostly too high, most of all in the magnets Fe and FeSn, at 1.7 and 2.6 times the measured."}, "notes": ["BoltzTraP2 interpolated the bands from 1214 irreducible k-points. The sums over the Fermi surface are at 300 K, without spin–orbit coupling. The plasma frequency is Drude's, unscreened. All electrons are taken to have one mean free path λ, which isn't calculated. Correlations that make electrons heavier are left out."], "structure": {"cell": {"a": 8.695, "b": 3.841, "c": 8.045, "beta": 109.58}, "sites": [["Ta", "4i", 0.3258, 0, 0.7666], ["Ni", "2a", 0, 0, 0], ["Ni", "4i", 0.3349, 0, 0.449], ["Pt", "4i", 0.0122, 0, 0.3371], ["Pt", "4i", 0.3368, 0, 0.1115]], "relaxed_in": "r²SCAN", "starting_structure": "a calculated one from the Alexandria database"}, "values": {"plasma_frequency_eV": 3.33, "rms_fermi_velocity_1e5_m_per_s": 3.22, "resistivity_times_mean_free_path_1e-16_ohm_m2": 15.0, "lowest_plasma_frequency_eV": 2.72, "highest_plasma_frequency_eV": 3.63, "resistivity_times_mean_free_path_along_best_axis_1e-16_ohm_m2": 12.6, "resistivity_times_mean_free_path_along_worst_axis_1e-16_ohm_m2": 23.7}, "ground_state": {"method": "r²SCAN", "program": "dft", "energy_above_hull_meV_per_atom": 52, "magnetic_order": "none"}, "notes_on_the_results": {"notes": ["The plasma frequency is 3.63 eV at 6° from c, 3.57 along b and 2.72 at 6° from the normal to the bc plane, with a root mean square of 3.33. On their own k-mesh, these sums have 0.58 states per eV and atom at the Fermi level.", "The resistivity times λ is 12.6 × 10⁻¹⁶ Ω m² at 7° from c, 12.8 along b and 23.7 at 7° from the normal to the bc plane, with a harmonic mean of 15.0."]}, "run_times": {"this_property": ["r²SCAN single point with band energies, 5 runs (9 atoms, 384 k-points): from 10 s (bands at 320 k-points) to 22 s (bands at 1,214 k-points) on 16 vCPUs (AMD EPYC), summing to 83 s.", "BoltzTraP2, band interpolation and Boltzmann transport, 3 runs (9 atoms, 6 bands): from 5 s (164 irreducible k-points) to 10 s (1,214 irreducible k-points) on 4 vCPUs (AMD EPYC), summing to 21 s.", "Together these used 24 vCPU-minutes."]}}